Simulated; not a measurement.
{"formula": "SiC", "space_group": "F-43m", "property": "the optical frequencies, with the atoms that move in each", "method": {"name": "lattice dynamics at Γ, starting from the crystal as relaxed in PBE+D3", "program": "our DFT code", "run_in": "PBE+D3", "as_run": ["Our DFT code calculated the vibrations at Γ by perturbation theory in PBE+D3, for the relaxed crystal."], "in_general": "The harmonic frequencies at the zone centre of the primitive cell are calculated in the ground state's own method and magnetic order, for a metal or an insulator. They leave out the longitudinal shift, anharmonicity and the rest of the zone, so they can't show that a crystal is stable. Against 15 or more crystals' measurements, r²SCAN's and HSE06's highest frequency was typically 2 or 3% off, more if soft. Our DFT code gives the force constants, or VASP the forces on displaced atoms, from which our own scripts take them. The scripts impose the crystal's symmetry and the acoustic sum rule, and find the modes."}, "notes": ["Our DFT code calculated the vibrations at Γ by perturbation theory in PBE+D3, for the relaxed crystal."], "structure": {"cell": {"a": 4.349}, "sites": [["Si", "4a", 0, 0, 0], ["C", "4c", 0.25, 0.25, 0.25]], "relaxed_in": "PBE+D3", "starting_structure": "a measured one from the Crystallography Open Database"}, "values": {"lowest_optical_vibration_at_Γ_in_cm⁻¹": 794, "highest_vibration_at_Γ_without_the_longitudinal_shift_in_cm⁻¹": 794}, "notes_on_the_results": {"notes": ["Optical vibrations at Γ in cm⁻¹: 794 (×3). Its kinetic energy is 70% C and 30% Si. In a polar crystal these are the transverse frequencies.", "Each element's frequency in cm⁻¹, if one of its atoms moved in every primitive cell, all in step, with the other atoms held, as a root mean square over sites and directions: Si 435 and C 664. That leaves out the forces between an atom and its own copies, the nearest 3.1 Å away, so an atom that moved alone could be far faster. The root mean square of all the frequencies at Γ, with the three acoustic ones as zero, is 561 cm⁻¹."]}, "run_times": {"this_calculation": ["Our DFT code, PBE+D3 DFPT Γ-point phonons with their ground state (2 atoms, 432 k-points): 1 s on 4 vCPUs (AMD EPYC)."]}}